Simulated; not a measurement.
{"formula": "Bi4V2O11", "space_group": "P-1", "property": "dielectric response", "method": {"name": "r²SCAN perturbation theory, at 0 K", "program": "dft", "known_error": "In our tests of r²SCAN on salts of Pb or Bi, without spin–orbit coupling, the static permittivity was typically 17% from the measured one and up to 68% (12 crystals), and no electronic permittivity under 10 was compared with a measurement."}, "notes": ["The indices and the reflectance, at normal incidence, hold well below the gap and above the vibrations, and the polarisability is by Clausius and Mossotti's relation. A single permittivity is a mean over directions, and the single index and the reflectance follow from the mean electronic permittivity. The principal indices are listed lowest first, and the birefringence is their spread.", "Tensors have x along a and y in the plane of a and b, and a Born tensor is that of the atom at its site's listed position, with a row for each direction of the field. An element's sites are numbered in the structure's order.", "The listed frequencies are harmonic, at Γ and transverse, with each degenerate set given once. Stability away from Γ wasn't calculated."], "caution": "The crystal's structure or ground state is in some doubt; see the notes after the results.", "values": {"static_permittivity": 42.4, "electronic_permittivity": 5.56, "ionic_permittivity": 36.9, "refractive_index": 2.36, "principal_refractive_indices": [2.337, 2.345, 2.394], "birefringence": 0.057, "reflectance_below_the_gap": 0.164, "electronic_polarisability_Å3_per_formula_unit": 35.9, "static_permittivity_tensor": [[44.9, 0, -8.0], [0, 51.5, 5.1], [-8.0, 5.1, 30.8]], "electronic_permittivity_tensor": [[5.51, -0.04, -0.09], [-0.04, 5.51, 0.05], [-0.09, 0.05, 5.67]], "born_charges_e": [{"site": "Bi1", "mean": 4.9, "tensor": [[5.27, -0.78, 0.15], [-0.01, 4.61, 0.38], [0.16, 0.78, 4.83]]}, {"site": "Bi2", "mean": 4.65, "tensor": [[4.55, 0.15, -0.41], [-0.31, 5.18, -0.4], [-0.54, -0.59, 4.21]]}, {"site": "V", "mean": 4.72, "tensor": [[4.34, 0.2, -0.2], [-0.13, 4.54, 0.25], [0.19, -0.45, 5.26]]}, {"site": "O1", "mean": -2.59, "tensor": [[-2.96, 2.33, -0.54], [2.62, -3.83, 0.61], [-0.91, 0.95, -0.97]]}, {"site": "O2", "mean": -2.89, "tensor": [[-3.26, 0.37, 0.17], [-0.09, -2.94, 0.3], [0.13, 0.43, -2.46]]}, {"site": "O3", "mean": -2.38, "tensor": [[-2.0, -0.48, 1.17], [-0.39, -2.62, 1.58], [0.92, 1.81, -2.51]]}, {"site": "O4", "mean": -2.6, "tensor": [[-1.57, 0.01, 0.92], [-0.04, -1.94, -1.46], [1.01, -1.69, -4.3]]}, {"site": "O5", "mean": -2.18, "tensor": [[-2.71, -0.24, -1.55], [-0.32, -1.73, -0.74], [-1.61, -0.57, -2.09]]}, {"site": "O6", "mean": -2.92, "tensor": [[-3.14, -0.4, 0.01], [-0.03, -3.18, -0.2], [0.2, -0.2, -2.45]]}], "infrared_active_frequencies_cm-1": [49, 67, 87, 88, 103, 112, 124, 144, 150, 200, 223, 288, 302, 306, 324, 337, 346, 367, 433, 501, 717, 784, 836, 906], "permittivity_that_each_adds": [0.77, 8.11, 5.28, 5.67, 2.43, 2.04, 3.33, 2.3, 0.48, 0.35, 1.64, 0.64, 0.5, 0.85, 0.17, 0.06, 0.15, 0.01, 0.86, 0.02, 0.49, 0.34, 0.31, 0.06], "other_optical_frequencies_cm-1": [53, 56, 82, 92, 124, 139, 141, 158, 191, 226, 233, 237, 263, 298, 330, 365, 397, 408, 425, 466, 513, 775, 824, 895], "highest_polar_longitudinal_frequency_cm-1": 955}, "measured": ["Measured on Bi2VO5.5 (alloy): refractive index 2.42 (visible range, exact wavelength not stated; sol-gel film annealed at 650 C, spectroscopic ellipsometry).", "Measured on Bi2VO5.5 (alloy): refractive index 2.4 (film, at 532 nm).", "Measured on Bi4V2O11 (phase not stated): static permittivity 63 (ceramic, combustion-synthesised).", "Measured on Bi4V2O11 (phase not stated): static permittivity 63 (combustion-synthesised material)."], "structure": {"cell": {"a": 5.675, "b": 5.665, "c": 8.167, "alpha": 72.41, "beta": 86.84, "gamma": 85.68}, "sites": [["Bi", "2i", 0.2508, 0.4685, 0.6642], ["Bi", "2i", 0.2617, 0.085, 0.346], ["V", "2i", 0.2283, 0.7528, 0.0264], ["O", "1a", 0, 0, 0], ["O", "2i", 0.0168, 0.7629, 0.4939], ["O", "2i", 0.1142, 0.4876, 0.1516], ["O", "2i", 0.3386, 0.7291, 0.8324], ["O", "2i", 0.4376, 0.8053, 0.1438], ["O", "2i", 0.4877, 0.2574, 0.4879]], "relaxed_in": "r²SCAN", "starting_structure": "a calculated one from the Alexandria database"}, "ground_state": {"method": "r²SCAN", "program": "dft", "energy_above_hull_meV_per_atom": 11, "magnetic_order": "none"}, "notes_on_the_results": {"notes": ["Of the 36.9 that the ions add to the mean permittivity, 8.11 comes from the vibration at 67 cm⁻¹ (kinetic energy 73% Bi and 24% O), 5.67 from that at 88 cm⁻¹ (51% Bi, 32% O and 17% V) and 5.28 from that at 87 cm⁻¹ (52% Bi, 36% O and 12% V). The lowest vibration that adds 0.1 or more is at 49 cm⁻¹ (59% O, 25% Bi and 16% V), and adds 0.77. The polar vibrations' mean frequency, weighted by what each adds and taken over inverse squares, is 92 cm⁻¹.", "The lowest optical vibration's kinetic energy is 59% O, 25% Bi and 16% V, and the highest one's 92% O.", "The structure's symmetry forbids piezoelectricity.", "The remaining notes are on the crystal's structure and ground state.", "Such an estimate is often off by about 10 meV per atom. The estimate rests on a structure that a learned potential relaxed, and DFT didn't.", "Another structure of this formula, one from the Materials Project in space group P2_1/c, lies 5 meV per atom below the crystal.", "Without spin–orbit coupling, a wide gap in r²SCAN of an oxide of Bi is typically within about 10% of the measured edge of absorption."]}, "run_times": {"this_property": ["r²SCAN DFPT Γ-point phonons, permittivity and Born charges with their ground state (17 atoms, 72 k-points, further k-points of its own for the field's response): 67 s on 16 vCPUs (AMD EPYC).", "r²SCAN DFPT Γ-point phonons with their ground state (17 atoms, 280 k-points): 4.5 min on 16 vCPUs (AMD EPYC).", "Together these used 91 vCPU-minutes."]}}